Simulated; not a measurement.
{"formula": "BaMg4AuZn2", "space_group": "R-3m", "property": "optical response and colour of a metal", "method": {"name": "r²SCAN", "program": "dft", "known_error": "In our tests on 21 metals, its reflectance near 633 nm missed the measured one by 4 percentage points in the median, but by 19 to 28 in copper, TiN and AuAl₂, and in an earlier test by 38 in VN."}, "notes": ["The spectrum is that of independent particles, without local fields or spin–orbit coupling. The free electrons' damping isn't calculated, but taken as 0.1 eV. The transitions between bands are smeared by 0.1 eV, and their lifetimes, which would smooth peaks and dips, are left out.", "A reflectance is a flat surface's at normal incidence, and the colour is that of its mirror reflection in daylight. They and ε are means over polarisations. The film is free-standing and has that mean ε, and the sunlight is AM1.5G. The sphere is far smaller than the wavelength, and a value for a range is a mean over photon energy. The dip is the lowest clear local minimum from 390 to 750 nm, and its place is only rough.", "The lowest plasmon is taken as the first energy at which ε₁ rises through zero with an ε₂ under 2, or under 5 if that zero is sharp. The strongest peak of energy loss can lie far higher. Over 8 eV ε₁ often grazes zero, so the plasmon can be many eV wide, and another zero could have counted. Its energy hasn't been tested against measurement."], "values": {"unscreened_plasma_energy_of_free_electrons_eV": 4.68, "least_unscreened_plasma_energy_over_polarisations_eV": 2.54, "polarisation_of_plasmon_and_onset": "across c", "lowest_plasmon_eV": 9.54, "interband_onset_eV": null, "reflectance_percent": {"450 nm": 73, "550 nm": 74, "633 nm": 68, "650 nm": 67}, "permittivity_at_633_nm": {"ε1": -11, "ε2": 25}, "dip_in_reflectance": {"wavelength_nm": 690, "reflectance_percent": 66}, "interband_ε2": {"0.5 eV": 67, "0.75 eV": 58, "1 eV": 45, "1.25 eV": 36, "1.5 eV": 24, "2 eV": 24, "3 eV": 6.6, "5 eV": 2.2}, "plasmonic_quality_−ε1/ε2_at_633_nm": 0.44, "colour_CIELAB": {"L*": 89, "a*": -3, "b*": 0, "C*": 3}, "sunlight_absorbed_by_an_opaque_piece_percent": 27, "daylight_through_a_10_nm_film_percent": 20, "width_of_hyperbolic_range_eV": 0.0, "absorption_of_a_small_sphere_in_water_um2_per_um3": {"400 to 700 nm": 14, "700 to 1350 nm": 3.7}, "mean_interband_ε2_from_800_to_2500_nm": 44}, "structure": {"cell": {"a": 4.67, "c": 30.712}, "sites": [["Ba", "3a", 0, 0, 0], ["Mg", "6c", 0, 0, 0.1385], ["Mg", "6c", 0, 0, 0.4146], ["Au", "3b", 0, 0, 0.5], ["Zn", "6c", 0, 0, 0.245]], "relaxed_in": "r²SCAN", "starting_structure": "a calculated one from the Alexandria database"}, "ground_state": {"method": "r²SCAN", "program": "dft", "energy_above_hull_meV_per_atom": 107, "magnetic_order": "none"}, "notes_on_the_results": {"notes": ["The free electrons' plasma energy is 4.68 eV (5.4 across c and 2.5 along c). The plasmon is given for light polarised across c, where the crystal conducts best. With the transitions between bands, the lowest plasmon lies at 9.54 eV, where that polarisation's ε₁ rises through zero and ε₂, with the free electrons' part, is 0.66.", "For light polarised across c, the ε₂ of the transitions between bands is already over 1 at 0.3 eV, the lowest energy that is looked at, so no onset is given. A clear window, in which it stays under 1 just above the plasmon, is looked for only where the plasmon lies under 5 eV.", "At 633 nm, depending on the polarisation, it reflects 70% across c and 64% along c, a contrast of 6 points.", "The absorption of a small sphere of it in water has no strong, clear peak between 0.5 and 5 eV, but rises to 216 μm² per μm³ by 5 eV. The sphere's plasmon needs ε₁ near −3.5 and a small ε₂.", "From 0.3 eV, the lowest energy that is looked at, to 1.18 eV, ε₁ is negative for one polarisation and positive for another, and that is the widest of several such stretches. But to count as hyperbolic it has to be larger in size than ε₂ in both, and no such range is 0.05 eV wide. Within that stretch it comes nearest at 0.64 eV, where ε is −58 + 68i across c and 34 + 45i along c."]}, "run_times": {"this_property": ["r²SCAN single point with independent-particle optics (8 atoms, 392 k-points, 108 bands, k·p interpolation between the k-points): 2.0 min on 4 vCPUs (Intel Xeon)."]}}